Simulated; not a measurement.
{"series": "Loss of hmds from M(hmds)2 as a radical, in the gas", "what_changes": "the central atom, M", "about": "These values are gathered from the members' own records, and the series may have further members that aren't given here. A pair of members is compared in the methods that have both. The methods disagree on it if two put it in opposite orders, each by more than any stated margin, and it's otherwise too close to tell if one is within that margin. Signs are counted likewise. A percentage is null where the mean size is within the margin. Agreement between methods doesn't show that they're right.", "quantities": [{"quantity": "the reaction's enthalpy at 298 K, in kJ/mol", "methods_and_checks": ["Single points, in Gaussian bases, on PBE0-D3(BJ) structures, with shared vibrational and spin–orbit terms. CCSD(T) is in a triple-zeta basis, with MP2's correction to quadruple zeta. A member may never have been made. The check that follows covers only the members that are marked as within it. On 36 measured main-group bond enthalpies (nearly all to H, halogens or alkyls, and none of them to Ga or In), ωB97M-V is off by a mean of 10 kJ/mol (3.1%), and passes the marks that were set beforehand."], "members": [{"member": "Mg(hmds)2", "ωB97M-V": 420.1, "PBE0-D3(BJ)": 399.3, "r²SCAN-D4": 387.7, "ωB97M(2)": 405.0}, {"member": "Zn(hmds)2", "ωB97M-V": 405.1, "PBE0-D3(BJ)": 391.5, "r²SCAN-D4": 382.3, "ωB97M(2)": 411.5}, {"member": "Ge(hmds)2", "ωB97M-V": 350.4, "PBE0-D3(BJ)": 338.8, "r²SCAN-D4": 324.0, "ωB97M(2)": 355.8}, {"member": "Sn(hmds)2", "ωB97M-V": 329.2, "PBE0-D3(BJ)": 317.5, "r²SCAN-D4": 303.6, "ωB97M(2)": 334.4}, {"member": "Se(hmds)2", "ωB97M-V": 236.2, "PBE0-D3(BJ)": 230.8, "r²SCAN-D4": 209.1, "ωB97M(2)": 242.8}, {"member": "Te(hmds)2", "ωB97M-V": 241.5, "PBE0-D3(BJ)": 234.9, "r²SCAN-D4": 212.5, "ωB97M(2)": 248.1}], "agreement": {"margin": 4.0, "all methods": {"on_each_member's_sign": {"agree": 6, "disagree": 0}, "on_each_pair's_order": {"agree": 13, "disagree": 1, "too_close_to_tell": 1}}, "PBE0-D3(BJ) against ωB97M-V": {"on_each_member's_sign": {"agree": 6, "disagree": 0}, "on_each_pair's_order": {"agree": 15, "disagree": 0}, "mean_difference": -11.6, "mean_absolute_difference_as_percent_of_the_mean_size": 3.5, "mean_absolute_difference_in_changes_between_members_as_percent_of_their_mean_size": 6.9}, "r²SCAN-D4 against ωB97M-V": {"on_each_member's_sign": {"agree": 6, "disagree": 0}, "on_each_pair's_order": {"agree": 14, "disagree": 0, "too_close_to_tell": 1}, "mean_difference": -27.2, "mean_absolute_difference_as_percent_of_the_mean_size": 8.2, "mean_absolute_difference_in_changes_between_members_as_percent_of_their_mean_size": 4.1}, "ωB97M(2) against ωB97M-V": {"on_each_member's_sign": {"agree": 6, "disagree": 0}, "on_each_pair's_order": {"agree": 14, "disagree": 1}, "mean_difference": 2.52, "mean_absolute_difference_as_percent_of_the_mean_size": 2.3, "mean_absolute_difference_in_changes_between_members_as_percent_of_their_mean_size": 7.9}}}, {"quantity": "the length of the bond that breaks, in Å", "methods_and_checks": ["Relaxed in PBE0-D3(BJ), in the DFT code. On 33 measured gas-phase bond lengths, PBE0-D3(BJ) is off by a mean of 0.009 Å (0.5%), and passes the marks that were set beforehand."], "members": [{"member": "Mg(hmds)2", "PBE0-D3(BJ)": 1.919}, {"member": "Zn(hmds)2", "PBE0-D3(BJ)": 1.811}, {"member": "Ge(hmds)2", "PBE0-D3(BJ)": 1.878}, {"member": "Sn(hmds)2", "PBE0-D3(BJ)": 2.086}, {"member": "Se(hmds)2", "PBE0-D3(BJ)": 1.857}, {"member": "Te(hmds)2", "PBE0-D3(BJ)": 2.032}]}]}